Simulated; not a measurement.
{"series": "A free film of polar orthorhombic (Pca2₁) ZrO2 with (001) faces, 3 layers of cations thick, at its crystal's own lattice", "what_changes": "what cancels the polarisation's bound charge", "about": "These values are gathered from the members' own records, and the series may have further members that aren't given here. A pair of members is compared in the methods that have both. The methods disagree on it if two put it in opposite orders, each by more than any stated margin, and it's otherwise too close to tell if one is within that margin. Signs are counted likewise. A percentage is null where the mean size is within the margin. Agreement between methods doesn't show that they're right.", "quantities": [{"quantity": "the film's gap, in eV", "methods_and_checks": [{"for": ["nothing"], "about": "Single points, in VASP unless another code is named, on r²SCAN+rVV10 structures that the learned potential PET-MAD searched, at 0 K with static nuclei. One-shot HSE06 is HSE06's energy and levels on r²SCAN+rVV10's orbitals, without self-consistency. The crystals' ionisation energies in HSE06, one-shot or self-consistent, against 9 from photoemission on oxides and GaN: 7% off on average (our mark is 10%), and 3 are too large in size; the changes between them are 71% off (mark 50%), and 24 of 27 go the right way. This missed our marks. A search with twice the effort, from another seed, found a lower form, by over 0.02 J/m², in 0 of 40 bare films that keep their phase. The largest gain was 0.00 J/m², or 0% of their mean surface energy. The records give the forms so found, but a film with no such start may have missed as much. One-shot gaps are wider than self-consistent ones by 10% in TiO2, 32% in CeO2, and within 5% of them in our other compounds that had both."}, {"for": ["1 × (F⁻ added on the polarisation's positive face and O replaced by F on its negative one)"], "about": "Single points, in VASP unless another code is named, on r²SCAN+rVV10 structures that the learned potential PET-MAD searched, at 0 K with static nuclei. One-shot HSE06 is HSE06's energy and levels on r²SCAN+rVV10's orbitals, without self-consistency. The crystals' ionisation energies in HSE06, one-shot or self-consistent, against 9 from photoemission on oxides and GaN: 7% off on average (our mark is 10%), and 3 are too large in size; the changes between them are 71% off (mark 50%), and 24 of 27 go the right way. This missed our marks. A search with twice the effort, from another seed, found a lower form, by over 0.02 J/m², in 3 of 34 films with an ending or moved ions that keep their phase. The largest gain was 0.09 J/m², or 8% of their mean surface energy. The records give the forms so found, but a film with no such start may have missed as much. One-shot gaps are wider than self-consistent ones by 10% in TiO2, 32% in CeO2, and within 5% of them in our other compounds that had both."}, {"for": ["1 × (OH⁻ added on the polarisation's positive face and H⁺ added on its negative one)"], "about": "Single points, in VASP unless another code is named, on r²SCAN+rVV10 structures that the learned potential PET-MAD searched, at 0 K with static nuclei. One-shot HSE06 is HSE06's energy and levels on r²SCAN+rVV10's orbitals, without self-consistency. The crystals' ionisation energies in HSE06, one-shot or self-consistent, against 9 from photoemission on oxides and GaN: 7% off on average (our mark is 10%), and 3 are too large in size; the changes between them are 71% off (mark 50%), and 24 of 27 go the right way. This missed our marks. A search with twice the effort, from another seed, found a lower form, by over 0.02 J/m², in 3 of 34 films with an ending or moved ions that keep their phase. The largest gain was 0.09 J/m², or 8% of their mean surface energy. The records give the forms so found, but a film with no such start may have missed as much. With hydrogen on the faces, the levels depend on which of several nearly tied arrangements is lowest. In 33 of our first 94 watered films with several forms, those within 0.1 eV of each other differed by over 0.5 eV in the vacuum's step, and by up to 1.9 eV, or 30% of an ionisation energy. One-shot gaps are wider than self-consistent ones by 10% in TiO2, 32% in CeO2, and within 5% of them in our other compounds that had both."}], "members": [{"member": "nothing", "note": "A film that we count as having left this phase is 0.75 J/m² lower in r²SCAN+rVV10. Its faces have over 11 μC/cm² of uncancelled charge. Any faces with which it leaves its phase are passed over, so its faces needn't be those that it has at other thicknesses.", "r²SCAN+rVV10": 2.73, "one-shot HSE06": 3.77, "HSE06": 3.54}, {"member": "1 × (F⁻ added on the polarisation's positive face and O replaced by F on its negative one)", "note": "The bare film that its change counts from is only metastable, 0.75 J/m² over one that has left the phase, in r²SCAN+rVV10.", "r²SCAN+rVV10": 3.39, "one-shot HSE06": 4.63, "HSE06": 4.51}, {"member": "1 × (OH⁻ added on the polarisation's positive face and H⁺ added on its negative one)", "note": "The bare film that its change counts from is only metastable, 0.75 J/m² over one that has left the phase, in r²SCAN+rVV10.", "r²SCAN+rVV10": 3.51, "one-shot HSE06": 4.76, "HSE06": 4.66}], "agreement": {"margin": 0.05, "all methods": {"on_each_member's_sign": {"agree": 3, "disagree": 0}, "on_each_pair's_order": {"agree": 3, "disagree": 0}}, "one-shot HSE06 against r²SCAN+rVV10": {"on_each_member's_sign": {"agree": 3, "disagree": 0}, "on_each_pair's_order": {"agree": 3, "disagree": 0}, "mean_difference": 1.18, "mean_absolute_difference_as_percent_of_the_mean_size": 36.7, "mean_absolute_difference_in_changes_between_members_as_percent_of_their_mean_size": 26.9}, "HSE06 against r²SCAN+rVV10": {"on_each_member's_sign": {"agree": 3, "disagree": 0}, "on_each_pair's_order": {"agree": 3, "disagree": 0}, "mean_difference": 1.03, "mean_absolute_difference_as_percent_of_the_mean_size": 32.0, "mean_absolute_difference_in_changes_between_members_as_percent_of_their_mean_size": 43.6}}}, {"quantity": "the crystal's ionisation energy through the film's faces, as their mean, in eV", "methods_and_checks": [{"for": ["nothing"], "about": "Single points, in VASP unless another code is named, on r²SCAN+rVV10 structures that the learned potential PET-MAD searched, at 0 K with static nuclei. One-shot HSE06 is HSE06's energy and levels on r²SCAN+rVV10's orbitals, without self-consistency. The crystals' ionisation energies in HSE06, one-shot or self-consistent, against 9 from photoemission on oxides and GaN: 7% off on average (our mark is 10%), and 3 are too large in size; the changes between them are 71% off (mark 50%), and 24 of 27 go the right way. This missed our marks. A search with twice the effort, from another seed, found a lower form, by over 0.02 J/m², in 0 of 40 bare films that keep their phase. The largest gain was 0.00 J/m², or 0% of their mean surface energy. The records give the forms so found, but a film with no such start may have missed as much. One-shot gaps are wider than self-consistent ones by 10% in TiO2, 32% in CeO2, and within 5% of them in our other compounds that had both."}, {"for": ["1 × (F⁻ added on the polarisation's positive face and O replaced by F on its negative one)"], "about": "Single points, in VASP unless another code is named, on r²SCAN+rVV10 structures that the learned potential PET-MAD searched, at 0 K with static nuclei. One-shot HSE06 is HSE06's energy and levels on r²SCAN+rVV10's orbitals, without self-consistency. The crystals' ionisation energies in HSE06, one-shot or self-consistent, against 9 from photoemission on oxides and GaN: 7% off on average (our mark is 10%), and 3 are too large in size; the changes between them are 71% off (mark 50%), and 24 of 27 go the right way. This missed our marks. A search with twice the effort, from another seed, found a lower form, by over 0.02 J/m², in 3 of 34 films with an ending or moved ions that keep their phase. The largest gain was 0.09 J/m², or 8% of their mean surface energy. The records give the forms so found, but a film with no such start may have missed as much. One-shot gaps are wider than self-consistent ones by 10% in TiO2, 32% in CeO2, and within 5% of them in our other compounds that had both."}, {"for": ["1 × (OH⁻ added on the polarisation's positive face and H⁺ added on its negative one)"], "about": "Single points, in VASP unless another code is named, on r²SCAN+rVV10 structures that the learned potential PET-MAD searched, at 0 K with static nuclei. One-shot HSE06 is HSE06's energy and levels on r²SCAN+rVV10's orbitals, without self-consistency. The crystals' ionisation energies in HSE06, one-shot or self-consistent, against 9 from photoemission on oxides and GaN: 7% off on average (our mark is 10%), and 3 are too large in size; the changes between them are 71% off (mark 50%), and 24 of 27 go the right way. This missed our marks. A search with twice the effort, from another seed, found a lower form, by over 0.02 J/m², in 3 of 34 films with an ending or moved ions that keep their phase. The largest gain was 0.09 J/m², or 8% of their mean surface energy. The records give the forms so found, but a film with no such start may have missed as much. With hydrogen on the faces, the levels depend on which of several nearly tied arrangements is lowest. In 33 of our first 94 watered films with several forms, those within 0.1 eV of each other differed by over 0.5 eV in the vacuum's step, and by up to 1.9 eV, or 30% of an ionisation energy. One-shot gaps are wider than self-consistent ones by 10% in TiO2, 32% in CeO2, and within 5% of them in our other compounds that had both."}], "members": [{"member": "nothing", "note": "A film that we count as having left this phase is 0.75 J/m² lower in r²SCAN+rVV10. Its faces have over 11 μC/cm² of uncancelled charge. Any faces with which it leaves its phase are passed over, so its faces needn't be those that it has at other thicknesses."}, {"member": "1 × (F⁻ added on the polarisation's positive face and O replaced by F on its negative one)", "note": "The bare film that its change counts from is only metastable, 0.75 J/m² over one that has left the phase, in r²SCAN+rVV10.", "r²SCAN+rVV10": 7.42, "one-shot HSE06": 8.17, "HSE06": 8.16}, {"member": "1 × (OH⁻ added on the polarisation's positive face and H⁺ added on its negative one)", "note": "The bare film that its change counts from is only metastable, 0.75 J/m² over one that has left the phase, in r²SCAN+rVV10.", "r²SCAN+rVV10": 7.01, "one-shot HSE06": 7.76, "HSE06": 7.74}], "agreement": {"margin": 0.05, "all methods": {"on_each_member's_sign": {"agree": 2, "disagree": 0}, "on_each_pair's_order": {"agree": 1, "disagree": 0}}, "one-shot HSE06 against r²SCAN+rVV10": {"on_each_member's_sign": {"agree": 2, "disagree": 0}, "on_each_pair's_order": {"agree": 1, "disagree": 0}, "mean_difference": 0.75, "mean_absolute_difference_as_percent_of_the_mean_size": 10.4, "mean_absolute_difference_in_changes_between_members_as_percent_of_their_mean_size": 0.0}, "HSE06 against r²SCAN+rVV10": {"on_each_member's_sign": {"agree": 2, "disagree": 0}, "on_each_pair's_order": {"agree": 1, "disagree": 0}, "mean_difference": 0.735, "mean_absolute_difference_as_percent_of_the_mean_size": 10.2, "mean_absolute_difference_in_changes_between_members_as_percent_of_their_mean_size": 2.4}}}, {"quantity": "the mean surface stress, in N/m", "methods_and_checks": [{"for": ["nothing"], "about": "Single points, in VASP unless another code is named, on r²SCAN+rVV10 structures that the learned potential PET-MAD searched, at 0 K with static nuclei. One-shot HSE06 is HSE06's energy and levels on r²SCAN+rVV10's orbitals, without self-consistency. It hasn't been checked against measurements. A search with twice the effort, from another seed, found a lower form, by over 0.02 J/m², in 0 of 40 bare films that keep their phase. The largest gain was 0.00 J/m², or 0% of their mean surface energy. The records give the forms so found, but a film with no such start may have missed as much."}, {"for": ["1 × (F⁻ added on the polarisation's positive face and O replaced by F on its negative one)", "1 × (OH⁻ added on the polarisation's positive face and H⁺ added on its negative one)"], "about": "Single points, in VASP unless another code is named, on r²SCAN+rVV10 structures that the learned potential PET-MAD searched, at 0 K with static nuclei. One-shot HSE06 is HSE06's energy and levels on r²SCAN+rVV10's orbitals, without self-consistency. It hasn't been checked against measurements. A search with twice the effort, from another seed, found a lower form, by over 0.02 J/m², in 3 of 34 films with an ending or moved ions that keep their phase. The largest gain was 0.09 J/m², or 8% of their mean surface energy. The records give the forms so found, but a film with no such start may have missed as much."}], "members": [{"member": "nothing", "note": "A film that we count as having left this phase is 0.75 J/m² lower in r²SCAN+rVV10. Its faces have over 11 μC/cm² of uncancelled charge. Any faces with which it leaves its phase are passed over, so its faces needn't be those that it has at other thicknesses."}, {"member": "1 × (F⁻ added on the polarisation's positive face and O replaced by F on its negative one)", "note": "The bare film that its change counts from is only metastable, 0.75 J/m² over one that has left the phase, in r²SCAN+rVV10.", "r²SCAN+rVV10": 0.51}, {"member": "1 × (OH⁻ added on the polarisation's positive face and H⁺ added on its negative one)", "note": "The bare film that its change counts from is only metastable, 0.75 J/m² over one that has left the phase, in r²SCAN+rVV10.", "r²SCAN+rVV10": 0.56}]}, {"quantity": "the vacuum's level beside the polarisation's negative face, over that beside its positive one, in eV", "methods_and_checks": [{"for": ["nothing"], "about": "Single points, in VASP unless another code is named, on r²SCAN+rVV10 structures that the learned potential PET-MAD searched, at 0 K with static nuclei. One-shot HSE06 is HSE06's energy and levels on r²SCAN+rVV10's orbitals, without self-consistency. It hasn't been checked against measurements. A search with twice the effort, from another seed, found a lower form, by over 0.02 J/m², in 0 of 40 bare films that keep their phase. The largest gain was 0.00 J/m², or 0% of their mean surface energy. The records give the forms so found, but a film with no such start may have missed as much."}, {"for": ["1 × (F⁻ added on the polarisation's positive face and O replaced by F on its negative one)"], "about": "Single points, in VASP unless another code is named, on r²SCAN+rVV10 structures that the learned potential PET-MAD searched, at 0 K with static nuclei. One-shot HSE06 is HSE06's energy and levels on r²SCAN+rVV10's orbitals, without self-consistency. It hasn't been checked against measurements. A search with twice the effort, from another seed, found a lower form, by over 0.02 J/m², in 3 of 34 films with an ending or moved ions that keep their phase. The largest gain was 0.09 J/m², or 8% of their mean surface energy. The records give the forms so found, but a film with no such start may have missed as much."}, {"for": ["1 × (OH⁻ added on the polarisation's positive face and H⁺ added on its negative one)"], "about": "Single points, in VASP unless another code is named, on r²SCAN+rVV10 structures that the learned potential PET-MAD searched, at 0 K with static nuclei. One-shot HSE06 is HSE06's energy and levels on r²SCAN+rVV10's orbitals, without self-consistency. It hasn't been checked against measurements. A search with twice the effort, from another seed, found a lower form, by over 0.02 J/m², in 3 of 34 films with an ending or moved ions that keep their phase. The largest gain was 0.09 J/m², or 8% of their mean surface energy. The records give the forms so found, but a film with no such start may have missed as much. With hydrogen on the faces, the levels depend on which of several nearly tied arrangements is lowest. In 33 of our first 94 watered films with several forms, those within 0.1 eV of each other differed by over 0.5 eV in the vacuum's step, and by up to 1.9 eV, or 30% of an ionisation energy."}], "members": [{"member": "nothing", "note": "A film that we count as having left this phase is 0.75 J/m² lower in r²SCAN+rVV10. Its faces have over 11 μC/cm² of uncancelled charge. Any faces with which it leaves its phase are passed over, so its faces needn't be those that it has at other thicknesses.", "r²SCAN+rVV10": 2.25, "r²SCAN": 2.26, "PBEsol": 2.05, "LDA": 2.06}, {"member": "1 × (F⁻ added on the polarisation's positive face and O replaced by F on its negative one)", "note": "The bare film that its change counts from is only metastable, 0.75 J/m² over one that has left the phase, in r²SCAN+rVV10.", "r²SCAN+rVV10": 1.38, "r²SCAN": 1.38, "PBEsol": 1.28, "LDA": 1.28}, {"member": "1 × (OH⁻ added on the polarisation's positive face and H⁺ added on its negative one)", "note": "The bare film that its change counts from is only metastable, 0.75 J/m² over one that has left the phase, in r²SCAN+rVV10.", "r²SCAN+rVV10": 0.25, "r²SCAN": 0.25, "PBEsol": 0.19, "LDA": 0.18}], "agreement": {"margin": 0.05, "all methods": {"on_each_member's_sign": {"agree": 3, "disagree": 0}, "on_each_pair's_order": {"agree": 3, "disagree": 0}}, "r²SCAN against r²SCAN+rVV10": {"on_each_member's_sign": {"agree": 3, "disagree": 0}, "on_each_pair's_order": {"agree": 3, "disagree": 0}, "mean_difference": 0.00333, "mean_absolute_difference_as_percent_of_the_mean_size": 0.3, "mean_absolute_difference_in_changes_between_members_as_percent_of_their_mean_size": 0.5}, "PBEsol against r²SCAN+rVV10": {"on_each_member's_sign": {"agree": 3, "disagree": 0}, "on_each_pair's_order": {"agree": 3, "disagree": 0}, "mean_difference": -0.12, "mean_absolute_difference_as_percent_of_the_mean_size": 9.3, "mean_absolute_difference_in_changes_between_members_as_percent_of_their_mean_size": 7.0}, "LDA against r²SCAN+rVV10": {"on_each_member's_sign": {"agree": 3, "disagree": 0}, "on_each_pair's_order": {"agree": 3, "disagree": 0}, "mean_difference": -0.12, "mean_absolute_difference_as_percent_of_the_mean_size": 9.3, "mean_absolute_difference_in_changes_between_members_as_percent_of_their_mean_size": 6.0}}}, {"quantity": "the polar shift in the film's middle, as a percentage of the crystal's", "methods_and_checks": [{"for": ["nothing"], "about": "Single points, in VASP unless another code is named, on r²SCAN+rVV10 structures that the learned potential PET-MAD searched, at 0 K with static nuclei. One-shot HSE06 is HSE06's energy and levels on r²SCAN+rVV10's orbitals, without self-consistency. It hasn't been checked against measurements. A search with twice the effort, from another seed, found a lower form, by over 0.02 J/m², in 0 of 40 bare films that keep their phase. The largest gain was 0.00 J/m², or 0% of their mean surface energy. The records give the forms so found, but a film with no such start may have missed as much."}, {"for": ["1 × (F⁻ added on the polarisation's positive face and O replaced by F on its negative one)"], "about": "Single points, in VASP unless another code is named, on r²SCAN+rVV10 structures that the learned potential PET-MAD searched, at 0 K with static nuclei. One-shot HSE06 is HSE06's energy and levels on r²SCAN+rVV10's orbitals, without self-consistency. It hasn't been checked against measurements. A search with twice the effort, from another seed, found a lower form, by over 0.02 J/m², in 3 of 34 films with an ending or moved ions that keep their phase. The largest gain was 0.09 J/m², or 8% of their mean surface energy. The records give the forms so found, but a film with no such start may have missed as much."}, {"for": ["1 × (OH⁻ added on the polarisation's positive face and H⁺ added on its negative one)"], "about": "Single points, in VASP unless another code is named, on r²SCAN+rVV10 structures that the learned potential PET-MAD searched, at 0 K with static nuclei. One-shot HSE06 is HSE06's energy and levels on r²SCAN+rVV10's orbitals, without self-consistency. It hasn't been checked against measurements. A search with twice the effort, from another seed, found a lower form, by over 0.02 J/m², in 3 of 34 films with an ending or moved ions that keep their phase. The largest gain was 0.09 J/m², or 8% of their mean surface energy. The records give the forms so found, but a film with no such start may have missed as much. With hydrogen on the faces, the levels depend on which of several nearly tied arrangements is lowest. In 33 of our first 94 watered films with several forms, those within 0.1 eV of each other differed by over 0.5 eV in the vacuum's step, and by up to 1.9 eV, or 30% of an ionisation energy."}], "members": [{"member": "nothing", "note": "A film that we count as having left this phase is 0.75 J/m² lower in r²SCAN+rVV10. Its faces have over 11 μC/cm² of uncancelled charge. Any faces with which it leaves its phase are passed over, so its faces needn't be those that it has at other thicknesses.", "r²SCAN+rVV10": 45.0}, {"member": "1 × (F⁻ added on the polarisation's positive face and O replaced by F on its negative one)", "note": "The bare film that its change counts from is only metastable, 0.75 J/m² over one that has left the phase, in r²SCAN+rVV10.", "r²SCAN+rVV10": 118.0}, {"member": "1 × (OH⁻ added on the polarisation's positive face and H⁺ added on its negative one)", "note": "The bare film that its change counts from is only metastable, 0.75 J/m² over one that has left the phase, in r²SCAN+rVV10.", "r²SCAN+rVV10": 114.0}]}]}